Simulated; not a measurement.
{"formula": "CaAuSi", "space_group": "Pnma", "property": "Mössbauer parameters", "of": {"nucleus": "197Au"}, "method": {"name": "r²SCAN", "program": "dft", "known_error": "Those of linear gold(I) were 11 to 38% too small, and those of square-planar gold(III) up to 1.9 mm/s off, most of all where the measured one is near zero."}, "notes": ["Spin–orbit coupling is left out, which can move the gradients at and beside Au. In our tests it moved some heavy elements' by next to nothing, and Bi's in Bi₂Se₃ by over half.", "The line was fitted to shifts from −1.47 to +2.45 mm/s, so one outside that range may be further off."], "structure": {"cell": {"a": 7.236, "b": 4.387, "c": 7.586}, "sites": [["Ca", "4c", -0.0001, 0.25, 0.2014], ["Au", "4c", 0.1954, 0.25, 0.5833], ["Si", "4c", 0.3087, 0.25, 0.9103]], "relaxed_in": "r²SCAN", "starting_structure": "a calculated one from the Open Quantum Materials Database"}, "values": {"sites": {"Au": {"isomer_shift_mm_per_s": null, "quadrupole_splitting_mm_per_s": 1.94, "Vzz_1e21_V_per_m2": 18.1, "asymmetry": 0.22, "Vzz_axis": "along a (towards a neighbouring Si)"}}}, "ground_state": {"method": "r²SCAN", "program": "dft", "energy_above_hull_meV_per_atom": 42, "magnetic_order": "none"}, "notes_on_the_results": {"notes": ["The parameters are for atoms at rest. Velocities are for the γ ray of 77.3 keV. The splitting has the sign of eQVzz, for the ground level's tabulated quadrupole moment Q of +547 mb (Stone, IAEA, INDC(NDS)-0833, 2021).", "At Au the isomer shift comes out as +4.18 mm/s.", "By Löwdin's projections in the DFT code, Au's d orbitals hold 9.55 electrons, and dxy + dx²−y² − (dxz + dyz)/2 − dz² is −0.03, with z along the axis of Vzz. These counts move charge from anions to cations, so they compare only between sites with like neighbours, and to about 0.03 electron. A positive imbalance makes Vzz more positive, but uneven p orbitals, which aren't counted, often outweigh it.", "The isomer shift is against a source in Pt, from the density at the nucleus by a straight line that is fitted to the measured shifts of 12 sites. It misses those by nearly a fifth of their range, so the shift isn't given as a value.", "The remaining notes are on the crystal's structure and ground state.", "The crystal lies 42 meV per atom above another structure of this formula, one from OQMD in space group Imm2."]}, "run_times": {"this_property": ["r²SCAN single point with electric field gradients (12 atoms, 792 k-points): 80 s on 4 vCPUs (Intel Xeon).", "r²SCAN single point with electric field gradients on a coarser k-mesh as a check (12 atoms, 400 k-points): 75 s on 4 vCPUs (Intel Xeon).", "r²SCAN single point (12 atoms, 400 k-points): 19 s on 16 vCPUs (Intel Xeon).", "Together these used 15 vCPU-minutes."]}}